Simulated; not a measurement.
{"formula": "Fe2Nb5VSe20", "space_group": "Pm", "property": "one free layer's structure and bands, and the energy to peel it off the crystal", "method": {"name": "r²SCAN+rVV10", "program": "dft", "known_error": "Layers with moments or a Hubbard U are all but untested against measurement, and in our tests of r²SCAN+rVV10 on others its exfoliation energies lay within the wide scatter of measurements for three crystals and 35% under the one measurement for a fourth, and of gapless layers only graphene has been compared, whose work function it put 0.3 eV too low."}, "notes": ["The layer is polar, so its work functions are for its lower face and then its upper one, by the heights in its structure.", "The layer's values leave out spin–orbit coupling.", "The free layer keeps the order of spins that it has within the crystal, though the crystal as a whole is antiferromagnetic, and no other was tried.", "r²SCAN can give a metal moments that the real one lacks, so the layer's may be false, and so may the bands that it has with them.", "The shortest contact between the crystal's layers is Se–Se.", "The layer was relaxed with about 14 Å of vacuum between its images, keeping its symmetry, and wasn't tested for distortions or unstable vibrations. Its cell is converged to about 0.3% by its stress, with any steps made between relaxations in fixed cells.", "The space group and the ground state are the bulk crystal's, as are the sizes of the errors in the later notes, though their warnings about the method hold for the layer too.", "The remaining notes are on the crystal's structure and ground state.", "Without a U, r²SCAN+rVV10 can turn an insulating sulfide or selenide with moments into a metal, as r²SCAN did GaV₄S₈ in our tests, though most such metals had no gap in HSE06 either.", "r²SCAN+rVV10 can give a metal moments that are too large, or that the real one lacks, and can choose the wrong order."], "caution": "The crystal's structure or ground state is in some doubt; see the notes after the results.", "structure": {"free_layer": {"layer_group_in_its_standard_setting": "pm11", "cell": {"a": 3.484, "b": 20.866, "gamma": 90.0}, "columns": ["element", "x", "y", "height_Å", "moment_within_its_sphere_μB"], "atoms": [["Fe", 0.0, 0.001, 0.41, 2.42], ["Fe", 0.0, 0.502, 0.56, 3.12], ["Nb", 0.0, 0.77, -1.92, 0.02], ["Nb", 0.0, 0.2763, -1.762, 0.01], ["Nb", 0.5, 0.1066, -0.25, -0.3], ["Nb", 0.5, 0.8305, 1.752, -0.02], ["Nb", 0.5, 0.3321, 1.949, 0.01], ["V", 0.5, 0.6108, -0.315, -1.39], ["Se", 0.5, 0.7484, -3.859, 0.0], ["Se", 0.5, 0.2582, -3.725, 0.0], ["Se", 0.5, 0.8524, -3.006, 0.0], ["Se", 0.5, 0.3605, -2.79, 0.0], ["Se", 0.0, 0.6399, -2.096, 0.07], ["Se", 0.0, 0.1461, -2.066, 0.01], ["Se", 0.5, 0.9989, -1.296, -0.03], ["Se", 0.5, 0.5013, -1.164, 0.06], ["Se", 0.5, 0.7349, -0.098, 0.01], ["Se", 0.0, 0.8656, -0.062, 0.0], ["Se", 0.5, 0.2382, 0.042, 0.0], ["Se", 0.0, 0.369, 0.15, 0.01], ["Se", 0.0, 0.6099, 1.47, 0.12], ["Se", 0.0, 0.1072, 1.607, 0.02], ["Se", 0.5, 0.9624, 1.969, -0.09], ["Se", 0.5, 0.4637, 2.194, -0.03], ["Se", 0.0, 0.7498, 2.892, 0.0], ["Se", 0.0, 0.2502, 3.064, 0.02], ["Se", 0.0, 0.8563, 3.669, 0.0], ["Se", 0.0, 0.3563, 3.859, -0.01]], "relaxed_in": "r²SCAN+rVV10"}, "bulk_crystal": {"cell": {"a": 9.173, "b": 3.502, "c": 19.003, "beta": 90.81}, "sites": [["Fe", "1a", 0, 0, 0], ["Fe", "1a", 0.5191, 0, 0.496], ["Nb", "1a", -0.0026, 0, 0.2801], ["Nb", "1a", 0.513, 0, 0.7699], ["Nb", "1b", 0.3053, 0.5, 0.1403], ["Nb", "1b", 0.8305, 0.5, 0.6345], ["Nb", "1b", 0.824, 0.5, 0.9098], ["V", "1b", 0.3103, 0.5, 0.4073], ["Se", "1a", 0.0924, 0, 0.144], ["Se", "1a", 0.1073, 0, 0.4138], ["Se", "1a", 0.473, 0, 0.0748], ["Se", "1a", 0.4876, 0, 0.3691], ["Se", "1a", 0.4881, 0, 0.1994], ["Se", "1a", 0.6157, 0, 0.6354], ["Se", "1a", 0.607, 0, 0.9074], ["Se", "1a", 1.0039, 0, 0.5729], ["Se", "1a", 1.0052, 0, 0.6979], ["Se", "1a", 1.005, 0, 0.8683], ["Se", "1b", 0.1962, 0.5, 1.0041], ["Se", "1b", 0.2118, 0.5, 0.2765], ["Se", "1b", 0.3381, 0.5, 0.7057], ["Se", "1b", 0.3464, 0.5, 0.5349], ["Se", "1b", 0.3356, 0.5, 0.8295], ["Se", "1b", 0.7253, 0.5, 0.499], ["Se", "1b", 0.7271, 0.5, 0.7698], ["Se", "1b", 0.8233, 0.5, 0.2168], ["Se", "1b", 0.8309, 0.5, 0.0398], ["Se", "1b", 0.8216, 0.5, 0.3417]], "relaxed_in": "r²SCAN+rVV10", "starting_structure": "a calculated one from the Alexandria database"}}, "values": {"exfoliation_energy_meV_per_Å2": 24.0, "exfoliation_energy_meV_per_atom": 63, "layer_band_gap_eV": 0.0, "layer_states_at_fermi_level_per_eV_per_atom": 0.26, "layer_work_function_eV": [4.65, 4.72], "layer_step_in_vacuum_level_eV": 0.07, "layer_magnetic_order": "ferrimagnetic", "layer_net_moment_μB_per_formula_unit": 3.81, "layer_thickness_between_outermost_nuclei_Å": 7.72, "layer_strain_when_freed_percent": {"least": -0.6, "greatest": -0.5}, "layer_spacing_in_the_crystal_Å": 8.31, "shortest_contact_between_layers_Å": 3.13}, "ground_state": {"method": "r²SCAN+rVV10", "program": "dft", "energy_above_hull_meV_per_atom": 14, "magnetic_order": "antiferromagnetic", "kind_of_order_is_decided_in_this_method": false}, "notes_on_the_results": {"notes": ["The remaining notes are on the crystal's structure and ground state.", "The crystal's relaxation moved far from the starting structure.", "The magnetic order is undecided, since the lowest states are too close to rank with confidence."]}, "run_times": {"this_property": ["r²SCAN+rVV10 single point, 10 runs (spin-polarised): from 1.9 min (28 atoms, 48 k-points, cell with vacuum) to 17 min (56 atoms, 192 k-points) on 16 vCPUs, summing to 83 min.", "r²SCAN+rVV10 single point (56 atoms, 192 k-points, spin-polarised): 6.2 min on 32 vCPUs (AMD EPYC).", "r²SCAN+rVV10 relaxation in a fixed cell, 4 runs (28 atoms, 48 k-points, spin-polarised, cell with vacuum): from 3.4 min to 7.2 min (both of those: 6 steps) on 16 vCPUs, summing to 18 min.", "r²SCAN+rVV10 single point with band energies (28 atoms, 48 k-points, bands at 76 k-points, spin-polarised, cell with vacuum): 6.3 min on 16 vCPUs (AMD EPYC).", "Together these used 32 vCPU-hours."]}}